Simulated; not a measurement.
{"property": "adsorption energy", "adsorbate": "SiF4", "adsorbate_name": "silicon tetrafluoride", "adsorbate_formula": "F4Si", "surface": "bare NiSi(010), in the setting Pnma, whose b is the shortest axis", "series": ["Adsorption of the compounds SiX4 on bare NiSi(010), in the setting Pnma, whose b is the shortest axis, changing the ligands", "Adsorption of the compounds MF4 on bare NiSi(010), in the setting Pnma, whose b is the shortest axis, changing the central atom M", "Adsorption of SiF4 on bare silicides and aluminides, changing the compound"], "definition": "The energy of the slab with one adsorbate, less those of the relaxed clean slab and the free adsorbate, so that a negative one means binding. It has no zero-point, thermal or spin–orbit term.", "method": "Plane-wave PAW DFT, with a dipole correction and Gaussian smearing of 0.2 eV, extrapolated to none. r²SCAN+rVV10 relaxed the slabs at a cutoff of 570 eV with a shifted 2×2 mesh, and their energies are single points with a shifted 3×3 mesh. rev-vdW-DF2 and vdW-DF2 each relaxed the lowest structure and its references again, with no search of its own (so a looser form may be lower in it) and with the slab scaled to its own lattice, at 510 eV (570 for vdW-DF2). The free adsorbate is in a box, at Γ with 0.01 eV of smearing. The DFT code's cutoffs are the middle of a smooth edge, and its single points have its search for lower electronic states. The slab's runs have no spin.", "slab": "The slab was cut from the bulk crystal, with 5 atomic layers. The lowest 2 are held at the bulk's places. Its cell has 40 Ni and 40 Si, and one adsorbate on one side, which is 0.89 per nm².", "search": "The learned potential PET-MAD with D3 and another learned potential proposed poses from 208 starts and 48 further moves. DFT took a few steps in 13 trials, and went on to relax 4. The search was for the whole molecule, and didn't look for its reactions, whose products may lie much lower. Starts were put in contact, so a barrier may lie between the gas and a structure here.", "known_errors": "This sort of face wasn't checked against measurements. On others r²SCAN+rVV10 mostly bound small adsorbates too strongly, with mean errors of 23% for atoms, radicals and CO on bare metals, 31% for other molecules there and 41% on bare conducting compounds. Against the RPA on its own structures, on Cu, Ru, Mo and TiN, r²SCAN+rVV10 bound molecules more strongly by 0.42 eV on average (44%, in 38 cases), and atoms and radicals by 0.45 eV (12%, in 17). rev-vdW-DF2 did so by 21% and 13%. In 70 random cases, two searches that were at least as thorough as this one differed by over 0.05 eV in five (by up to 1.2 eV, or about 50%), and in a sixth only one of them found a minimum with the molecule whole. So a lower structure is missed in a few per cent or more. In 25 cases, 1.3 to 2 times the area moved the energy by 0.02 eV on average (1%), and 0.19 at most. On ten metallic faces two more held layers moved CO's and O's energies by 0.06 eV on average (2%), and by 0.13 at most.", "notes": ["This five-layer slab takes a (1×2) distortion of up to 0.5 Å, which is calculated and not a measured one, and an adsorbate can change it.", "The energies here count from a higher, metastable form."], "adsorption_energy_eV": {"r²SCAN+rVV10": -0.28, "rev-vdW-DF2": -0.2, "vdW-DF2": -0.21}, "agreement": "The 3 functionals agree on the sign. They span 0.08 eV, or 29% of r²SCAN+rVV10's value.", "lower_product_from_another_start": {"about": "So in r²SCAN+rVV10 the whole adsorbate is at best metastable. The barrier to this wasn't calculated and may be high, and other products may lie lower.", "binding": "It is split into F3Si (bonded to the surface's Si) and F (bonded to the surface's Si). Within the adsorbate 1 Si–F bond opened.", "energy_from_the_same_zero_eV": {"r²SCAN+rVV10": -1.39, "rev-vdW-DF2": null, "vdW-DF2": -0.86}, "why_null": {"rev-vdW-DF2": "In that functional the slab distorted far from the adsorbate, so its energy isn't that of binding alone."}}, "in_r²SCAN+rVV10": {"geometry": {"about": "A bond here is a distance within 0.4 Å of the sum of two covalent radii, or 0.3 Å with H.", "binding": "No atom of it is within bonding distance of the surface, and it has no ordinary hydrogen bond.", "pair_that_comes_nearest_to_a_bond_ang": {"adsorbate F to surface Ni": 2.78}, "height_of_its_lowest_F_over_the_outermost_Ni_and_Si_ang": 2.66, "its_most_changed_bonds_free_and_adsorbed_ang": {"Si–F": [[1.559, 1.567], [1.559, 1.56], [1.559, 1.56], [1.559, 1.559]]}, "largest_move_in_the_slab_but_for_H_ang": {"Ni": 0.03}, "shortest_distance_to_its_periodic_images_ang": 7.98}, "parts_of_the_energy_eV": {"straining_the_slab": 0.0, "straining_the_adsorbate": 0.0, "joining_the_two_in_those_shapes": -0.28}, "rVV10's_term_within_the_whole_eV": -0.18, "bader_charges_e": {"net_on_the_adsorbate's_atoms": -0.06}, "dipole_of_the_free_adsorbate_debye": 0.0, "work_function_clean_and_covered_eV": [4.81, 4.73], "d_band_centre_of_the_clean_site_from_the_fermi_level_eV": {"Ni": -1.97}, "vibrations": {"about": "Harmonic and unscaled. The slab is fixed. Modes against the surface are rough, and those under 100 cm⁻¹ aren't listed.", "free_per_cm": [1028, 1026, 1025, 790, 381, 380, 380, 260, 259], "adsorbed_per_cm": [1021, 1019, 997, 781, 378, 373, 363, 258, 256], "change_of_zero_point_energy_on_adsorption_eV": 0.01}, "structure": {"about": "In Å, from the slab's nearest atom, with z along the outward normal.", "cell_ang": [[10.179, 0.0, 0.0], [0.0, 11.095, 0.0], [0.0, 0.0, 24.0]], "adsorbate": ["Si -1.83 0.40 3.53", "F -1.35 0.32 5.01", "F -2.48 -0.97 3.13", "F -2.87 1.55 3.39", "F -0.59 0.69 2.62"], "nearest_atoms_of_the_slab": ["Ni 0.00 0.00 0.00", "Ni -2.51 -0.74 -0.11", "Si -3.39 1.43 -0.03", "Si 1.71 1.43 -0.02", "Si -0.71 -2.23 -0.03", "Si -3.24 -3.30 -0.03", "Si -1.48 0.86 -1.47", "Ni -5.09 0.01 -0.03", "Si -0.84 4.15 0.01", "Ni 2.59 -0.74 -0.10"]}}, "as_the_other_functionals_relaxed_it": {"rev-vdW-DF2": {"lattice_longer_by_percent": 0.9, "distance_from_its_F_to_Ni_ang": 3.28, "clean_slab's_largest_move_from_r²SCAN+rVV10's_scaled_one_ang": 0.5}, "vdW-DF2": {"lattice_longer_by_percent": 4.0, "distance_from_its_F_to_Ni_ang": 3.39, "clean_slab's_largest_move_from_r²SCAN+rVV10's_scaled_one_ang": 0.5}}, "orbital_levels_from_the_vacuum_eV": {"about": "An empty level within 1.2 eV of the vacuum is left out.", "r²SCAN+rVV10": {"free_adsorbate": {"highest_filled": -11.15}}}, "runs_below": "They are those on the slab with its adsorbate, and any that ran out of memory. The references' had like inputs, and are left out with their warnings. The first steps were stopped after six on purpose, which the DFT code can call a failure.", "run_times": ["relaxations with a learned potential, and not DFT (85 atoms): 19 s on one shared H100.", "search for poses with the learned potential PET-MAD-S 1.6.0 and D3 (85 atoms): 1,062 s on 16 vCPUs (AMD EPYC).", "r²SCAN+rVV10 first steps from several poses in the DFT code, 4 runs (85 atoms): 226 to 1,192 s each on 8 vCPUs (AMD EPYC, Intel Xeon).", "r²SCAN+rVV10 relaxation, 4 runs (85 atoms): 60 to 587 s each on 8 vCPUs (AMD EPYC, Intel Xeon).", "r²SCAN+rVV10 forces at displaced structures, for vibrations, in the DFT code (85 atoms): 4,296 s on 8 vCPUs (Intel Xeon).", "r²SCAN+rVV10 single point, 4 runs (85 atoms): 254 to 819 s each on 8 vCPUs (AMD EPYC, Intel Xeon).", "rev-vdW-DF2 relaxation, 2 runs (85 atoms): 319 to 514 s each on 8 vCPUs (Intel Xeon).", "rev-vdW-DF2 single point, 2 runs (85 atoms): 71 to 100 s each on 8 vCPUs (AMD EPYC, Intel Xeon).", "vdW-DF2 relaxation, 2 runs (85 atoms): 188 to 505 s each on 8 vCPUs (AMD EPYC, Intel Xeon).", "vdW-DF2 single point, 2 runs (85 atoms): 76 to 108 s each on 8 vCPUs (AMD EPYC, Intel Xeon)."]}